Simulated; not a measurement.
{"formula": "TiNbO4", "space_group": "I4_1md", "property": "electronic permittivity and Born charges", "method": {"name": "HSE06 perturbation theory, with the ions held, on the structure from r²SCAN+U (U = 1.4 eV on Ti), in its magnetic order and averaged over that order's domains", "program": "dft", "known_error": "In our tests of HSE06 on 15 magnetic insulators, beside four in which it gave no value or didn't finish, the electronic permittivity was typically 6% from the measured one, and no crystal's mean error was much over 10%, except in two compounds of Eu, whose values were 20 and 51% too high."}, "notes": ["The indices and the reflectance, at normal incidence, hold well below the gap and above the vibrations, and the polarisability is by Clausius and Mossotti's relation. A single permittivity is a mean over directions, and the single index and the reflectance follow from the mean electronic permittivity. The principal indices are listed lowest first, and the birefringence is their spread.", "Tensors have x along a and y in the plane of a and b, and a Born tensor is that of the atom at its site's listed position, with a row for each direction of the field. An element's sites are numbered in the structure's order.", "The structure's stability wasn't tested in HSE06.", "The remaining notes are on the crystal's structure and ground state.", "r²SCAN+U can choose the wrong magnetic order, or give one to a crystal that really has none.", "A U can give moments to a compound with one d electron that really has none, as it does the metal SrVO₃, and VO₂, whose ions really pair."], "caution": "Some of these results are doubtful; see the notes after them.", "values": {"electronic_permittivity": 5.74, "refractive_index": 2.4, "principal_refractive_indices": [2.3, 2.3, 2.58], "birefringence": 0.28, "reflectance_below_the_gap": 0.169, "electronic_polarisability_Å3_per_formula_unit": 10.0, "electronic_permittivity_tensor": [[5.29, 0, 0], [0, 5.29, 0], [0, 0, 6.65]], "born_charges_e": [{"site": "Ti", "mean": 3.95, "tensor": [[5.81, 0, 0], [0, 2.66, 0], [0, 0, 3.37]]}, {"site": "Nb", "mean": 7.66, "tensor": [[7.88, 0, 0], [0, 7.05, 0], [0, 0, 8.04]]}, {"site": "O1", "mean": -3.18, "tensor": [[-1.36, 0, 0], [0, -4.9, -0.71], [0, 0, -3.28]]}, {"site": "O2", "mean": -2.62, "tensor": [[-1.25, 0, 0], [0, -4.19, 0.89], [0, -0.16, -2.43]]}]}, "structure": {"cell": {"a": 6.679, "c": 6.141}, "sites": [["Ti", "4a", 0, 0, 0], ["Nb", "4a", 0, 0, 0.4875], ["O", "8b", 0, 0.1983, 0.7401], ["O", "8b", 0, 0.203, 0.2629]], "relaxed_in": "r²SCAN+U (U = 1.4 eV on Ti)", "starting_structure": "a guess, made by putting other elements into another crystal's structure, and relaxing or resizing it with learned potentials"}, "ground_state": {"method": "r²SCAN+U", "program": "dft", "energy_above_hull_meV_per_atom": 0, "magnetic_order": "antiferromagnetic"}, "notes_on_the_results": {"notes": ["Where the gap without exact exchange is narrow or closed, as it is here, HSE06's electronic permittivity can be far off."]}, "run_times": {"this_property": ["HSE06 single point (24 atoms, 32 k-points, spin-polarised): 13 min on 16 vCPUs (Intel Xeon).", "HSE06 DFPT permittivity and Born charges with their ground state (24 atoms, 32 k-points, spin-polarised): 45 min on 16 vCPUs (AMD EPYC).", "Together these used 16 vCPU-hours."]}}